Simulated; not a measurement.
{"formula": "Ta2V3Mo", "space_group": "R-3m", "property": "Bader charges", "method": {"name": "r²SCAN, with Bader's analysis of the density", "program": "our DFT code", "known_error": "In our tests on over 100 crystals, our DFT code's and VASP's mean charges of an element differed by 0.01 e in the median, and by about 0.3 e at most, in perchlorates, where our DFT code's match a calculation with all the electrons."}, "notes": ["A Bader charge is not an oxidation state: in a salt it's usually smaller, and in an alloy it also counts how the atoms share the space.", "Our own script averages the atoms' charges, and gives any maximum of the density on a bond between two like atoms of a non-metal or metalloid to those atoms.", "Electrons between the atoms, as in an electride, count as an atom's unless the density has a maximum there.", "The values leave out spin–orbit coupling."], "values": {"mean_charges_e": {"Ta": 0.44, "V": 0.17, "Mo": -1.38}, "mean_basin_volumes_Å3": {"Ta": 17.5, "V": 12.6, "Mo": 19.9}}, "structure": {"cell": {"a": 5.098, "c": 12.331}, "sites": [["Ta", "6c", 0, 0, 0.3756], ["V", "9d", 0.5, 0, 0.5], ["Mo", "3a", 0, 0, 0]], "relaxed_in": "r²SCAN", "starting_structure": "a calculated one from the Alexandria database"}, "ground_state": {"method": "r²SCAN", "program": "our DFT code", "energy_above_hull_meV_per_atom": 0, "magnetic_order": "none"}, "run_times": {"this_property": ["Our DFT code, r²SCAN single point with Bader charges (6 atoms, 1,024 k-points): 40 s on 4 vCPUs (AMD EPYC)."]}}